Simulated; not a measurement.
{"formula": "Mg4TiIn5", "space_group": "P4/mmm", "property": "orbital make-up of the electronic states", "method": {"name": "r²SCAN, with Löwdin's projections of the states", "program": "our DFT code", "known_error": "In our tests on 61 crystals, our DFT code and VASP agreed within 0.05 eV on a centre and 1 point on a share nine times in ten, but another choice of orbitals often changes a share by 10 to 60% of itself, and typically moves a centre by 0.1 eV, or by 0.3 for an early metal's d and 0.7 for a metal's p."}, "notes": ["Our DFT code projects the states on free atoms' orbitals, made orthogonal by Löwdin's method, and our own script averages over energy, so counts and shares are approximate.", "A shell's centre is the mean energy of the middle 80% of its filled states, over all its element's atoms, and its marks are the means around their 10% and 90% points. Its count includes its share of the bonds, so a formally empty shell has one too.", "Energies are from the Fermi level, and states are counted down to −17 eV. A shell may have gaps between its marks, so its centre is a mean and needn't be a level. Weight in a distant band can pull a mark far out, and the centre too.", "Densities of states are of both spins, and are converged to about 5%, except beside narrow peaks and in dips. Those at the Fermi level are averaged over about 0.1 eV, so beside a steep edge they take in its tail.", "The rest of the states lies in shells that aren't named, such as most elements' outer s, or in no orbital, as between the atoms. Most metals' empty p shells aren't projected on, so their neighbours' counts and shares take in part of that weight.", "These states are calculated without spin–orbit coupling, which would split In 5p.", "The remaining notes are on the crystal's structure and ground state.", "r²SCAN can give a metal moments that are too large, or that the real one lacks, and can choose the wrong order."], "structure": {"cell": {"a": 3.146, "c": 22.079}, "sites": [["Mg", "2g", 0, 0, 0.1943], ["Mg", "2g", 0, 0, 0.3986], ["Ti", "1a", 0, 0, 0], ["In", "1d", 0.5, 0.5, 0.5], ["In", "2h", 0.5, 0.5, 0.0933], ["In", "2h", 0.5, 0.5, 0.2967]], "relaxed_in": "r²SCAN", "starting_structure": "a calculated one from the Alexandria database"}, "values": {"filled_shells": {"Ti 3d": {"electrons_per_atom": 2.9, "centre_eV": -1.25, "lower_mark_eV": -3.8, "upper_mark_eV": -0.2}, "In 5s": {"electrons_per_atom": 1.3, "centre_eV": -5.64, "lower_mark_eV": -8.6, "upper_mark_eV": -1.6}, "In 5p": {"electrons_per_atom": 2.7, "centre_eV": -3.07, "lower_mark_eV": -6.9, "upper_mark_eV": -0.7}}, "states_at_the_fermi_level_per_eV_per_atom": 0.45, "mean_states_per_eV_per_atom_in_ranges_from_the_fermi_level": {"−1.5 to 0 eV": 0.46, "−0.3 to 0 eV": 0.46, "0 to 0.3 eV": 0.41, "0 to 1.5 eV": 0.51}, "shares_at_the_fermi_level_percent": {"In 5p": 44, "Ti 3d": 25, "In 5s": 9, "the rest": 22}, "states_at_the_fermi_level_per_eV_per_atom_of_its_element": {"Ti 3d": 1.12, "In 5s": 0.08, "In 5p": 0.4}}, "ground_state": {"method": "r²SCAN", "program": "our DFT code", "energy_above_hull_meV_per_atom": 39, "magnetic_order": "antiferromagnetic"}, "notes_on_the_results": {"notes": ["Within 1.5 eV of the Fermi level the density of states, per eV and atom and averaged over about 0.1 eV, is highest (0.76) at the upper end of that range. Within 1.5 eV of the Fermi level it is lowest (0.38) at +0.40 eV."]}, "run_times": {"this_property": ["Our DFT code, r²SCAN single point with density of states (20 atoms, 396 k-points, 2,541-point k-mesh for the density of states, spin-polarised): 4.5 min on 16 vCPUs (AMD EPYC)."]}}